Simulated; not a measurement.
{"formula": "BaVSe3", "space_group": "Cmc2_1", "property": "magnetic ground state among collinear orders", "method": {"name": "r²SCAN+rVV10", "program": "dft", "known_error": "On metals of V to Ni other than oxides and halides in our tests, it told rightly whether a magnet has a net moment or is an antiferromagnet in 82 of 96, made strong magnets' net moments 14% too large on average, and gave moments to 13 of 22 that have no magnetic order. Its competing phases and elements may have used any of our builds. Put on one zero, their energies agreed within 0.13 meV per atom in nine of ten, but about one magnetic run in fifty ended in another state."}, "notes": ["The moments are spins alone, and a site's is that within a sphere whose radius is about 0.4 of its atom's shortest bond.", "A label such as Se1 counts that element's sites, in the structure's order.", "The polarisation is averaged over about 0.1 eV.", "Moments that are too large can reverse the polarisation's sign, as they do in iron.", "In our tests, without rVV10, r²SCAN made most magnetic metals' net moments too large, a few by over half. A weak moment can be several times too large, and even a large one may not be real."], "caution": "Some of these results are doubtful; see the notes after them.", "values": {"magnetic_order": "ferromagnetic", "kind_of_order_is_decided_in_this_method": true, "net_moment_μB_per_formula_unit": 1.0, "magnetisation_T": 0.093, "site_moments_μB": {"V": 1.13, "Se1": -0.1, "Se2": -0.07}, "spin_polarisation_at_fermi_level_percent": 92, "list_of_orders": [{"order": "parallel spins", "energy_meV_per_magnetic_atom": 0}, {"order": "spins opposed in none of the V–V pairs at 3.03 Å and half at 6.95 Å", "energy_meV_per_magnetic_atom": 5.8}, {"order": "spins opposed in none of the V–V pairs at 3.03 Å and all at 6.95 Å", "energy_meV_per_magnetic_atom": 10.0}, {"order": "spins opposed in all of the V–V pairs at 3.03 Å and half at 6.95 Å", "energy_meV_per_magnetic_atom": 21}]}, "structure": {"cell": {"a": 7.103, "b": 11.937, "c": 5.901}, "sites": [["Ba", "4a", 0, 0.1613, 0], ["V", "4a", 0, 0.4717, 0.2717], ["Se", "4a", 0, 0.3235, 0.5162], ["Se", "8b", 0.2445, 0.4179, 0.9889]], "relaxed_in": "r²SCAN+rVV10", "starting_structure": "a calculated one from the Open Quantum Materials Database"}, "ground_state": {"method": "r²SCAN+rVV10", "program": "dft", "energy_above_hull_meV_per_atom": 0}, "notes_on_the_results": {"notes": ["By their coarse meshes of k-points, the list's energies can be several meV off.", "This is the lowest state found from ten collinear starts. The list's distances and energies, per V, are from rougher runs with fewer k-points, on the structure relaxed from parallel spins. With the full k-points, and relaxed only where that promised a gain, the best other state lies 5.8 meV per V higher. The list leaves out further states, from +24 up.", "The minority spin has a gap of 0.24 eV, with the Fermi level within 0.05 eV of its lower edge.", "The ground state's bands, in r²SCAN+rVV10, touch or overlap only slightly, and that functional can close a real gap."]}}